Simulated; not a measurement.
{"formula": "Y3Fe5O12", "space_group": "Ia-3d", "property": "the band gap in LAK, TASK, mTASK or HLE17, semilocal stand-ins for a hybrid", "method": {"name": "a meta-GGA made for gaps, starting from the crystal as relaxed in r²SCAN+U (U = 2.5 eV on Fe)", "program": "VASP 6.6.1", "settings": {"functional": "HLE17"}, "run_in": "HLE17", "in_general": "Each meta-GGA is self-consistent on the ground state's structure and magnetic order, without spin–orbit coupling. Against measured gaps, our mean signed errors for s–p semiconductors and for insulators over 4.5 eV were: TASK +0.1 and −0.5 eV, mTASK +0.4 and +0.5, LAK −0.2 and −2.4, HLE17 −0.3 and −1.7, and r²SCAN −0.6 and −2.5. All were low for oxides with empty d shells, and TASK averaged −0.7 in oxides and fluorides. VASP gives the levels, and our own scripts find the band edges. Any check in GPAW calls Libxc through a wrapper of our own for LAK and HLE17, and makes some of its PAW files afresh.", "caveats": ["HLE17's authors scaled its exchange and correlation empirically, partly to match semiconductors' measured band gaps, and this crystal may have been among those used."]}, "values": {"band_gap_in_HLE17_in_eV": 1.9, "excess_of_the_least_direct_gap_over_the_band_gap_in_HLE17_in_eV": 0}, "structure": {"cell": {"a": 12.394}, "sites": [["Y", "24c", 0.125, 0, 0.25], ["Fe", "16a", 0, 0, 0], ["Fe", "24d", 0.375, 0, 0.25], ["O", "96h", 0.0268, 0.0568, 0.6507]], "relaxed_in": "r²SCAN+U (U = 2.5 eV on Fe)", "starting_structure": "a measured one from the Crystallography Open Database"}, "notes_on_the_results": {"notes": ["Band gap in HLE17, by VASP, on the structure and in the magnetic order that r²SCAN+U gave: 1.90 eV, direct, at Γ. Both edges belong to the majority spin.", "Band gap in r²SCAN+U itself, by our DFT code in the ground state: 2.24 eV, from the top of the valence bands at Γ in the majority spin to the bottom of the conduction bands at Γ in the other.", "Moments within atomic spheres in HLE17: Fe 3.65 to 3.91 μB (r²SCAN+U has 3.71 to 3.98)."]}, "run_times": {"this_calculation": ["VASP, HLE17 ground state and band-edge search, including its r²SCAN start (80 atoms, 3×3×3 k-mesh, spin-polarised): 2.3 h on 60 vCPUs (Intel Xeon)."]}}